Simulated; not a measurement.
{"formula": "Sc4Mg3", "space_group": "I4/mmm", "property": "magnetic moments under pressure", "method": {"name": "r²SCAN, from cells of slightly less and more volume with the shape and atoms relaxed, at 0 K", "program": "dft", "known_error": "In our tests of r²SCAN on three strongly magnetic metals, the net moment's fall with pressure was within 12% of the measured one in two of them, but three times too small in YFe₂, and in 29 crystals whose d ln m/d ln V was 1 or more, another meta-GGA found no magnetic order in half, and typically differed by a factor of two in the rest."}, "notes": ["The remaining notes are on the crystal's structure and ground state.", "r²SCAN can give a metal moments that are too large, or that the real one lacks, and can choose the wrong order."], "caution": "The crystal's structure or ground state is in some doubt; see the notes after the results.", "values": {"log_moment_slope_with_log_volume": -0.03, "hydrostatic_bulk_modulus_GPa": 49.5}, "structure": {"cell": {"a": 3.275, "c": 31.203}, "sites": [["Sc", "4e", 0, 0, 0.1435], ["Sc", "4e", 0, 0, 0.4281], ["Mg", "2a", 0, 0, 0], ["Mg", "4e", 0, 0, 0.2837]], "relaxed_in": "r²SCAN", "starting_structure": "a calculated one from the Alexandria database"}, "ground_state": {"method": "r²SCAN", "program": "dft", "energy_above_hull_meV_per_atom": 0, "magnetic_order": "antiferromagnetic", "kind_of_order_is_decided_in_this_method": false}, "notes_on_the_results": {"notes": ["With 2% less and more volume (steps of 0.02 in ln V), and the shape and atoms relaxed, in the same magnetic order, the pressure changes by +1.03 and −0.95 GPa, which is a bulk modulus of 49.5 GPa. Each 1% of volume changes a by 0.31% and c by 0.38%.", "The integral of the spin density's size, which is 0.33 μB per atom, changes by +0.02% when squeezed and by −0.08% when stretched, so d ln m/d ln V is −0.03.", "The remaining notes are on the crystal's structure and ground state.", "The magnetic order is undecided, since the lowest states are too close to rank with confidence."]}, "run_times": {"this_property": ["r²SCAN relaxation in a fixed cell, 5 runs (14 atoms, 256 k-points, spin-polarised): from 18 s (1 step) to 27 s (3 steps) on 16 vCPUs (AMD EPYC), summing to 1.9 min."]}}